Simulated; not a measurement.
{"property": "formation energy and charge levels of a defect in a 2D semiconductor or insulator", "host": "monolayer InSe (GaSe type)", "formula": "InSe", "defect": "Ni on a site of Se", "symbol": "Ni_Se", "series": ["Atoms on a site of Se, in monolayer InSe, with what is put in changing", "Monolayers with Ni on the site of an anion, with the host changing"], "method": "Plane-wave PAW DFT in our DFT code, on a free-standing monolayer that repeats only in its plane, with no symmetry and no vibrations. r²SCAN+rVV10 made 69 rough relaxations in a cell of 36 sites at one k-point, from different sites, remade bonds, random moves and net spins, and from the lowest neutral shapes among 120 relaxations in the learned potential PET-MAD and in another. r²SCAN+rVV10 relaxed the lowest few at each charge in the main cell of 144 sites at Γ, and HSE06, which has no dispersion here, relaxed the lowest few of those, and each charge's shape at the next. r²SCAN+rVV10 also tried HSE06's lowest. rev-vdW-DF2 relaxed only r²SCAN+rVV10's lowest, or failing that HSE06's. Each of these three functionals has its own lattice, which is held. Forces were brought under 0.025 eV/Å. The charges from −2 to +2 were tried. The screened hybrid is a single point on HSE06's structure. It is r²SCAN with a share of exact exchange that follows the sheet's calculated screening, from 14% at short range to 100% at long range. Spin–orbit coupling is only in the values that name it, which are single points with any moment along the normal. Each listed charge's lowest state in the main cell was tested by our DFT code's search for lower electronic states. A charged cell is corrected to a lone defect by our own form of the dielectric-slab correction (after Komsa and others, Phys. Rev. X 4, 031044), with r²SCAN+rVV10's static polarisabilities and the far atoms' potentials.", "lab_check_and_known_error": "This kind missed its lab check for levels, sites and ionisation energies, and passed it for the type of doping. The levels were measured by tunnelling in Mo and W dichalcogenides on substrates, while these sheets are free, and are themselves uncertain by 0.1 to 0.35 eV. With spin–orbit shifts added, HSE06's one-electron levels missed 21 measured depths by 0.30 eV on average (14% of the gap, against a mark of 10%), mostly by being shallower, and ordered 87% of clearly different pairs rightly. Its charge transition levels missed 12 by 0.29 eV (15%), the screened hybrid's by 0.27 (14%), and both ordered only 55% rightly. HSE06 had the measured type of doping in 24 of 26 cases, and the site, shape or spin in 10 of 14, some of them measured on thicker crystals, and two hosts' ionisation energies missed by 3% on average. Before doubtful measurements were set aside those were 25 of 29, 10 of 15 and, for three hosts, 6%. No formation energy was checked against a measurement. In r²SCAN+rVV10, and mostly in Mo and W dichalcogenides, a cell about twice as large moved formation energies and levels by 0.02 eV on average (under 1% of the mean energy or gap), though a shallow carrier's can move by 0.2. In that functional VASP repeated 49 formation energies to 0.02 eV on average (0.7% of their mean size), and 99 levels to under 0.01 eV (0.3% of the gap). In 59 cases from across this kind, a search with three times the starts found an HSE06 state that was over 0.1 eV lower (4% of a typical gap) at 10 of 195 charges, by up to 0.85 eV, though at none in a Mo or W dichalcogenide.", "definitions": "A defect counts as named while its guests stay near their sites and no other atom leaves its own by most of a bond. Other defects of the same atoms, such as swaps, weren't searched in full. Charge transition levels are thermodynamic, between the lowest shapes and spins found at each charge, and include the weakly screened energy of charging a sheet in vacuum. Of the band gaps, only the screened hybrid's and G₀W₀'s have that energy too, so a level just beyond another method's edge (a negative depth) can be inside a free sheet's gap. The screened hybrid's depths can be a few tenths of an eV too large, as its gap is mostly wider than G₀W₀'s and lacks spin–orbit coupling. A substrate or a dielectric would narrow the gap, and make donors and acceptors shallower. A carrier spreads over the cell if its mean weight on the outer half of the atoms is over 60% of that on all. A charge that is only such a carrier isn't counted, and a method that doesn't hold a charge has no value for its levels. A defect that is positive at mid-gap acts as a donor, and one that is negative as an acceptor, while a neutral one may still be a deep trap. There two charges are given where a level lies within 0.1 eV, and a neutral defect's spread carrier counts as given up. The screening length is 2π times the in-plane polarisability. One-electron levels are Kohn–Sham eigenvalues above that method's valence band, aligned by the far atoms with no charge correction. They're among the ten bands on either side of the last filled one, less those that spread over the cell. Without spin or spin–orbit coupling each holds two electrons. HSE06's solid reservoirs have r²SCAN+rVV10's cells, which are scaled to its own minimum unless they hold layers, chains or molecules. In a limit that is rich in one of the host's elements, the monolayer sets the other's, and no further compound is considered. A method in which the monolayer is unstable against its elements has no such limits. Heights count from the bent sheet, and nearest atoms are in Å from the defect's middle, with z along the normal. Moments are Hirshfeld's. A small v is a vacancy.", "notes": ["The functionals differ over magnetic metals, and HSE06 suits them least, so formation energies from metallic Ni are less sure, though the levels don't rest on that. In HSE06, r²SCAN+rVV10 and rev-vdW-DF2 that metal has 0.9, 0.7 and 0.6 μB, and a cohesion of 3.4, 4.8 and 4.9 eV an atom.", "In r²SCAN+rVV10 neutral Ni_Se is metastable, since the same atoms are lower as another defect, which is described at the end. No barrier between them was calculated, and no other neutral value is of that form.", "At the charge +2, HSE06 didn't hold a further hole at the defect, though a run held it with the same atoms as another defect.", "In HSE06 the level to the charge -2 lies well inside the conduction band, and isn't listed."], "host_values": {"lattice_constants_Å": {"HSE06": [4.039], "r²SCAN+rVV10": [4.007], "rev-vdW-DF2": [4.049]}, "bonds_in_HSE06_Å": {"In–Se": [2.65], "In–In": [2.8]}, "band_gap_eV": {"HSE06": 2.27, "screened hybrid": 3.18, "r²SCAN+rVV10": 2.07, "rev-vdW-DF2": 1.46, "r²SCAN+rVV10 with spin–orbit coupling": 2.05, "G₀W₀ from r²SCAN, on HSE06's structure": 3.02}, "valence_band_from_the_vacuum_eV": {"HSE06": -6.43, "screened hybrid": -6.95, "r²SCAN+rVV10": -6.27, "rev-vdW-DF2": -6.16, "r²SCAN+rVV10 with spin–orbit coupling": -6.24}, "static_screening_length_in_r²SCAN+rVV10_Å": 40.1, "carriers_trapped_by_the_perfect_sheet": {"about": "In the same cells and methods, the sheet with no defect was searched for a pair of holes or of electrons that traps itself, from joined atoms and broken bonds, and in HSE06 for a single carrier, from a few distortions. A positive depth means that they are lower trapped than in the band, and a negative one that the state is metastable. No barrier to trapping was calculated, and none of this was checked against a measurement.", "states": [{"carriers": "a hole", "structure_in_HSE06": "No bond is made or broken. The largest moment is 0.09 μB, on Se.", "transition": "(+1/0)", "above_the_valence_band_eV": {"HSE06": -0.24, "screened hybrid": 0.2}}, {"carriers": "two holes", "structure_in_HSE06": "One In lies 1.09 Å outwards from a site of In, with 3 Se at 2.52 Å. One In lies 1.09 Å outwards from a site of In, with 3 Se at 2.52 Å. Those two sites are 2.80 Å apart, one above the other.", "transition": "(+2/0)", "above_the_valence_band_eV": {"HSE06": -0.41, "screened hybrid": -0.05, "r²SCAN+rVV10": -0.74}}]}, "formation_energy_eV_per_formula_unit": {"HSE06": -1.29, "r²SCAN+rVV10": -1.2, "rev-vdW-DF2": -0.89}}, "formation_energy_when_neutral_eV": {"caution": "Some of these results are doubtful; see the notes after them.", "from fcc Ni and solid Se (P3_121)": {"HSE06": 3.48, "r²SCAN+rVV10": 3.74, "rev-vdW-DF2": 3.14}, "on the two limits": "They are lower bounds, since a guest's own compounds with the host's elements may form first, which can raise them by several eV.", "In-rich, with Ni from fcc Ni": {"HSE06": 2.19, "r²SCAN+rVV10": 2.54, "rev-vdW-DF2": 2.25}, "Se-rich, with Ni from fcc Ni": {"HSE06": 3.48, "r²SCAN+rVV10": 3.74, "rev-vdW-DF2": 3.14}, "notes_on_the_results": {"caution": ["At the charge 0 the same atoms were 0.1 eV lower as another defect, in r²SCAN+rVV10, which isn't counted."]}}, "charge_with_the_Fermi_level_at_mid_gap": {"HSE06": "0", "screened hybrid": "0", "r²SCAN+rVV10": "0", "rev-vdW-DF2": "0"}, "charges_stable_within_the_gap": {"HSE06": [1, 0, -1], "screened hybrid": [1, 0, -1]}, "charge_transition_levels": [{"transition": "(+1/0)", "caution": "Some of these results are doubtful; see the notes after them.", "from_the_vacuum_eV": {"HSE06": -5.7, "screened hybrid": -5.93, "r²SCAN+rVV10": -6.31, "rev-vdW-DF2": -6.37, "r²SCAN+rVV10 with spin–orbit coupling": -6.31}, "above_the_valence_band_eV": {"HSE06": 0.74, "screened hybrid": 1.02, "r²SCAN+rVV10": -0.04, "rev-vdW-DF2": -0.22, "r²SCAN+rVV10 with spin–orbit coupling": -0.07}, "below_the_conduction_band_eV": {"HSE06": 1.53, "screened hybrid": 2.16, "r²SCAN+rVV10": 2.12, "rev-vdW-DF2": 1.68, "r²SCAN+rVV10 with spin–orbit coupling": 2.12}, "notes_on_the_results": {"caution": ["At the charge +1 the same atoms were 0.3 eV lower as another defect, in r²SCAN+rVV10, which isn't counted. At the charge 0 the same atoms were 0.1 eV lower as another defect, in r²SCAN+rVV10, which isn't counted."]}}, {"transition": "(0/-1)", "caution": "Some of these results are doubtful; see the notes after them.", "from_the_vacuum_eV": {"HSE06": -4.42, "screened hybrid": -4.46, "r²SCAN+rVV10": -4.22, "rev-vdW-DF2": -4.3, "r²SCAN+rVV10 with spin–orbit coupling": -4.22}, "above_the_valence_band_eV": {"HSE06": 2.02, "screened hybrid": 2.48, "r²SCAN+rVV10": 2.05, "rev-vdW-DF2": 1.85, "r²SCAN+rVV10 with spin–orbit coupling": 2.02}, "below_the_conduction_band_eV": {"HSE06": 0.25, "screened hybrid": 0.69, "r²SCAN+rVV10": 0.02, "rev-vdW-DF2": -0.39, "r²SCAN+rVV10 with spin–orbit coupling": 0.03}, "notes_on_the_results": {"caution": ["At the charge 0 the same atoms were 0.1 eV lower as another defect, in r²SCAN+rVV10, which isn't counted. At the charge -1 the same atoms were 1.0 eV lower as another defect, in r²SCAN+rVV10's rough search, which isn't counted."]}}], "agreement_of_the_methods": "HSE06, r²SCAN+rVV10 and rev-vdW-DF2 agree on the sign of the formation energy from the elements, and span 0.60 eV, or 16% of the largest. HSE06, screened hybrid, r²SCAN+rVV10 and rev-vdW-DF2 agree on its charge at mid-gap. From the vacuum, the 4 functionals' (+1/0) levels span 0.67 eV, or 30% of HSE06's gap. From the vacuum, the 4 functionals' (0/-1) levels span 0.24 eV, or 11% of HSE06's gap.", "states": [{"charge": 1, "method": "HSE06", "net_spin_μB": 1, "structure": "One Ni lies on a site of Se, with 3 In at 2.72 Å.", "largest_moments_μB": ["Ni 1.05"], "Bader_charges_e": ["Ni -0.09"], "one_electron_levels_in_the_gap_eV": {"HSE06": ["1.83 (×2): up, empty, 50% on In, 30% on Se, 20% on Ni", "1.85 (×2): down, empty, 49% on In, 30% on Se, 22% on Ni"], "r²SCAN+rVV10 with spin–orbit coupling": ["0.46: empty", "1.46 (×4): empty"]}, "charge_correction_eV": 0.7, "nearest_atoms": ["Ni 0.00 0.00 2.50", "In 0.00 -2.40 1.22", "In 2.08 1.19 1.22", "In -2.08 1.20 1.22", "Se -1.99 3.43 2.60", "Se 1.99 3.43 2.60", "Se -1.98 -3.44 2.60", "Se 1.98 -3.44 2.60", "Se 3.97 0.00 2.60", "Se -3.97 0.00 2.60"], "next_states_found": [{"higher_by_eV": {"HSE06": 0.88}, "net_spin_μB": 1, "structure": "One Ni lies on a site of Se, with 3 In at 2.57 Å. Its moments are opposed (a broken-symmetry state), so this isn't a true gap between multiplets."}]}, {"charge": 0, "method": "HSE06", "net_spin_μB": 0, "structure": "One Ni lies 0.13 Å outwards from a site of Se, with 3 In at 2.53 Å.", "Bader_charges_e": ["Ni -0.23"], "one_electron_levels_in_the_gap_eV": {"HSE06": ["0.00 (×2): filled, 66% on Se, 33% on In", "0.07: filled, 56% on Se, 36% on In, 8% on Ni"], "r²SCAN+rVV10 with spin–orbit coupling": ["0.01 (×4): filled", "0.10 (×2): filled", "1.89 (×4): empty"]}, "nearest_atoms": ["Ni 0.00 0.00 2.71", "In 0.00 -2.11 1.30", "In -1.83 1.05 1.30", "In 1.82 1.05 1.30", "Se 3.94 0.01 2.58", "Se 1.98 3.41 2.58", "Se -1.96 -3.42 2.58", "Se -1.98 3.41 2.58", "Se 1.96 -3.42 2.58", "Se -3.94 0.01 2.58"], "next_states_found": [{"higher_by_eV": {"HSE06": 0.41}, "net_spin_μB": 2, "structure": "One Ni lies 0.16 Å inwards and 0.15 Å sideways from a site of Se, with 3 In at 2.60 Å."}]}, {"charge": -1, "method": "HSE06", "net_spin_μB": 1, "structure": "One Ni lies 0.14 Å outwards from a site of Se, with 3 In at 2.52 and 2.54 (×2) Å. Around a taken site of Se, In–In has closed from 4.04 to 3.29 Å.", "largest_moments_μB": ["Ni 0.95"], "Bader_charges_e": ["Ni -0.12"], "one_electron_levels_in_the_gap_eV": {"HSE06": ["0.04: up, filled, 66% on Se, 34% on In", "0.11: up, filled, 66% on Se, 34% on In", "0.21: up, filled, 56% on Se, 37% on In, 8% on Ni", "1.38: up, filled, 50% on In, 31% on Se, 18% on Ni", "0.03: down, filled, 66% on Se, 34% on In", "0.12: down, filled, 65% on Se, 34% on In", "0.23: down, filled, 55% on Se, 37% on In, 8% on Ni", "0.88: down, filled, 46% on In, 27% on Ni, 27% on Se"], "r²SCAN+rVV10 with spin–orbit coupling": ["0.04 (×2): filled", "0.08 (×3): filled", "0.13: filled", "0.26 (×2): filled", "0.34: filled", "0.39: filled", "0.44: filled", "0.58: filled", "1.50: filled"]}, "charge_correction_eV": 0.65, "nearest_atoms": ["Ni 0.00 0.00 2.83", "In -1.97 0.77 1.42", "In -0.33 -2.08 1.41", "In 1.94 1.13 1.67", "Se 1.84 -3.31 2.61", "Se -1.95 3.26 2.61"]}], "lowest_neutral_shapes_of_the_search": [{"method": "r²SCAN+rVV10, roughly, in the small cell", "above_the_lowest_eV": 0.0, "net_spin_μB": 0, "structure": "One Ni lies 0.09 Å outwards from a site of Se, with 3 In at 2.52 Å."}, {"method": "r²SCAN+rVV10, roughly, in the small cell", "above_the_lowest_eV": 0.73, "net_spin_μB": 2, "structure": "One Ni lies 0.30 Å inwards and 0.14 Å sideways from a site of Se, with 3 In at 2.53 Å."}], "the_same_neutral_atoms_as_another_defect": {"lower_by_eV": {"HSE06": -0.05, "r²SCAN+rVV10": 0.1}, "method": "HSE06", "net_spin_μB": 0, "structure": "One Ni lies 2.52 Å from the sheet's middle plane, in a hollow, with 2 Se at 2.26 Å and 3 In at 2.51 and 2.57 (×2) Å. A site of Se is empty, and around it In–In is 3.39, 3.42 and 3.44 Å, against 4.04 Å in the perfect sheet."}, "run_times": ["r²SCAN+rVV10 single point in our DFT code (36 atoms): 12 s on 4 vCPUs (AMD EPYC).", "r²SCAN+rVV10 rough relaxations of the search, up to eight in turn, in our DFT code, 21 runs (36 atoms): 40 to 1,357 s each on 4 vCPUs (AMD EPYC, Intel Xeon).", "relaxations with a learned potential, and not DFT (36 atoms): 6 s on one shared H100.", "relaxations with the learned potential PET-MAD, and not DFT (36 atoms): 62 s on 16 vCPUs (Intel Xeon).", "r²SCAN+rVV10 single point in our DFT code, 6 runs (144 atoms): 79 to 404 s each on 16 vCPUs (AMD EPYC, Intel Xeon).", "r²SCAN+rVV10 relaxation in our DFT code, 12 runs (144 atoms): 139 to 2,689 s each on 16 vCPUs (AMD EPYC, Intel Xeon).", "HSE06 single point in our DFT code (144 atoms): 15 s on one H200.", "HSE06 relaxation in our DFT code, 12 runs (144 atoms): 20 to 95 s each on one H100.", "r²SCAN+rVV10 relaxation in our DFT code, in which at least one calculation stopped for want of memory, 4 runs (144 atoms): 318 to 1,650 s each on 16 vCPUs (AMD EPYC, Intel Xeon).", "r²SCAN+rVV10 relaxation in our DFT code, 4 runs (144 atoms): 18 to 35 s each on one H100.", "r²SCAN+rVV10 search for a lower electronic state in our DFT code, in which at least one calculation stopped for want of memory, 4 runs (144 atoms): 278 to 904 s each on 16 vCPUs (AMD EPYC, Intel Xeon).", "r²SCAN+rVV10 search for a lower electronic state in our DFT code, 4 runs (144 atoms): 27 to 38 s each on one H100.", "HSE06 search for a lower electronic state in our DFT code, 6 runs (144 atoms): 92 to 297 s each on one H100.", "screened hybrid single point in our DFT code (144 atoms): 53 s on one H200.", "screened hybrid single point with a search for a lower electronic state in our DFT code, 4 runs (144 atoms): 88 to 344 s each on one H100.", "rev-vdW-DF2 single point in our DFT code (144 atoms): 48 s on 16 vCPUs (AMD EPYC).", "rev-vdW-DF2 relaxation with a search for a lower electronic state in our DFT code, 4 runs (144 atoms): 413 to 853 s each on 16 vCPUs (AMD EPYC, Intel Xeon).", "r²SCAN+rVV10 spin–orbit single point in our DFT code (144 atoms): 18 s on one H200.", "r²SCAN+rVV10 spin–orbit single point with a search for a lower electronic state in our DFT code, 4 runs (144 atoms): 31 to 88 s each on one H100.", "r²SCAN+rVV10 search for a lower electronic state in our DFT code, 2 runs (144 atoms): 379 to 492 s each on 16 vCPUs (AMD EPYC)."]}